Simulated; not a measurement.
{"formula": "BaMnF6", "space_group": "R-3m", "property": "relaxed structure and formation energy", "method": {"name": "r²SCAN+U (U = 1.7 eV on Mn)", "program": "dft", "known_error": "On oxides and halides with a U in our tests, it missed measured formation enthalpies by 0.03 eV per atom and volumes by 1% on average. Its competing phases and elements may have used any of our builds. Put on one zero, their energies agreed within 0.13 meV per atom in nine of ten, but about one magnetic run in fifty ended in another state."}, "notes": ["The hull is built from a list of measured and predicted phases of these elements, in the same method. Most of those were relaxed by a learned potential and then loosely by DFT, which in a few left the potential's cell as it was.", "The energies of the metals with a U, and of O₂, F₂ and Cl₂, each have a shift that is fitted to measured formation enthalpies.", "In our tests on fluorides of Cr and Co, the method favoured the metal's higher valence by about 0.2 eV per metal atom, which bears on the energy above the hull.", "The formation energy is relative to bcc Ba, Mn's fitted energy and F₂'s fitted energy.", "In our tests on five chlorides and bromides, the gap in r²SCAN with a U was up to 1.5 eV too narrow. We have tested no fluoride, whose gap may be several eV too narrow.", "r²SCAN+U can choose the wrong magnetic order, or give one to a crystal that really has none."], "caution": "Some of these results are doubtful; see the notes after them.", "values": {"formation_energy_eV_per_atom": -3.295, "energy_above_hull_meV_per_atom": 0, "band_gap_eV": 3.68, "gap_is_direct": false, "least_direct_gap_eV": 3.7, "density_g_per_cm3": 4.61, "volume_Å3_per_atom": 13.78, "magnetic_order": "ferromagnetic", "kind_of_order_is_decided_in_this_method": false, "net_moment_μB_per_formula_unit": 3.0, "dimensions_of_bonding": 3, "is_polar": false, "nearest_neighbours_Å": {"Mn–F": 1.81, "Ba–F": 2.79}, "neighbours": {"Ba": "12 F (6 at 2.79 and 6 at 2.85 Å)", "Mn": "6 F at 1.81 Å [MnF₆ octahedron]", "F": "1 Mn at 1.81 Å and 2 Ba at 2.79 and 2.85 Å"}, "shortest_distances_of_other_pairs_Å": {"Ba–Mn": 3.53}, "lowest_mixture_of_other_formulas": [{"formula": "MnF4", "space_group": "I4_1/a", "share_of_atoms": 0.625, "formation_energy_eV_per_atom": -2.434, "structure_is_from": "the Materials Project"}, {"formula": "BaF2", "space_group": "Fm-3m", "share_of_atoms": 0.375, "formation_energy_eV_per_atom": -4.197, "structure_is_from": "the Materials Project"}], "energy_above_that_mixture_meV_per_atom": -200}, "measured": ["Measured: density 4.58 g/cm³ (BaGeF6 type, X-ray density)."], "structure": {"cell": {"a": 7.348, "c": 7.07}, "sites": [["Ba", "3a", 0, 0, 0], ["Mn", "3b", 0, 0, 0.5], ["F", "18h", 0.114, 0.886, 0.6533]], "relaxed_in": "r²SCAN+U (U = 1.7 eV on Mn)", "before_relaxation": {"source": "a calculated one, made by putting other elements into a structure from the Materials Project or the Crystallography Open Database and relaxing it with the learned potential PET-OMat", "space_group": "R-3m", "cell": {"a": 7.472, "c": 7.219}, "sites": [["Ba", "3a", 0, 0, 0], ["Mn", "3b", 0, 0, 0.5], ["F", "18h", 0.1137, 0.8863, 0.6534]]}}, "notes_on_the_results": {"notes": ["A learned potential took the relaxation's first steps, and DFT finished it. Its relaxation looked for no distortion of lower symmetry, except any that an order of spins or orbitals brings. A separate calculation of its harmonic phonons, in the same method, gave an imaginary mode. That may mean that the crystal would distort at 0 K, but in a metal or a magnet it can also be only an error of that calculation. These values are for the structure as given.", "Another state ties with parallel spins, which are shown by convention.", "The lowest orders that were compared lie within 1 meV per magnetic atom of each other, so in this method the crystal would order only below about 10 K, if at all, unless other pairs of spins couple more strongly.", "Through its 12 F, Ba shares faces with 2 Mn, edges with 6 Ba, and corners with 6 Mn. Through its 6 F, Mn shares faces with 2 Ba, and corners with 6 Ba.", "Learned potentials relaxed some other structures of this formula and put them higher, and DFT didn't calculate them, so one may still be lower. The nearest is in space group R-3, and is estimated to lie about 55 meV per atom higher.", "The relaxed crystal is itself among the listed phases, one built by analogy with a form of BaCrF₆.", "The magnetic order is undecided, since the lowest states are too close to rank with confidence.", "The gap depends on the order: in r²SCAN+U and on the same k-points, another state, with opposed spins and no net moment, has a gap that is 0.19 eV wider.", "Occupations of the d shells' natural orbitals, out of 1 for each spin, with U = 1.7 eV on Mn: Mn, majority 0.99 × 3, 0.40 × 2 and minority 0.29 × 2, 0.13 × 3.", "The band gap is indirect, from the zone-boundary point k = (0.5, 0.5, 0) to Γ. Both edges of the gap belong to the majority spin. The least direct gap within one spin lies at the zone-boundary point k = (0.5, 0.5, 0). Here k is in the reciprocal axes of the conventional cell."]}, "run_times": {"relaxation_and_ground_state": ["r²SCAN+U single point, 11 runs (spin-polarised): from 7 s (8 atoms, 100 k-points) to 16 s (16 atoms, 175 k-points) on 4 vCPUs, summing to 2.1 min.", "r²SCAN+U relaxation (8 atoms, 100 k-points, spin-polarised, 5 steps): 11 s on 4 vCPUs (AMD EPYC).", "r²SCAN+U single point (8 atoms, 100 k-points, light settings): 5 s on 4 vCPUs (Intel Xeon).", "r²SCAN+U single point with band energies (8 atoms, 350 k-points, bands at 83 k-points, spin-polarised): 7 s on 16 vCPUs (AMD EPYC).", "r²SCAN+U single point with band energies (8 atoms, 350 k-points, bands at 8 k-points, spin-polarised): 13 s on 4 vCPUs (AMD EPYC).", "Together these used 12 vCPU-minutes."]}}